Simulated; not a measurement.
{"formula": "LuMnGe2", "space_group": "Cmmm", "property": "magnetic ground state among collinear orders", "method": {"name": "r²SCAN", "program": "dft", "known_error": "On metals of V to Ni other than oxides and halides in our tests, it told rightly whether a magnet has a net moment or is an antiferromagnet in 82 of 96, made strong magnets' net moments 14% too large on average, and gave moments to 13 of 22 that have no magnetic order. Its competing phases and elements may have used any of our builds. Put on one zero, their energies agreed within 0.13 meV per atom in nine of ten, but about one magnetic run in fifty ended in another state."}, "notes": ["The moments are spins alone, and a site's is that within a sphere whose radius is about 0.4 of its atom's shortest bond.", "A label such as Mn1 counts that element's sites, in the structure's order.", "Plain r²SCAN's moments in the antiferromagnetic metals that we tested were about right where the measured ones are large, but 1 to 2 μB too high where those are about 2 μB or less. Plain r²SCAN also gives moments, small or large, to many metals that have no magnetic order."], "caution": "Some of these results are doubtful; see the notes after them.", "structure": {"cell": {"a": 5.64, "b": 18.778, "c": 8.094}, "sites": [["Lu", "4i", 0, 0.1385, 0], ["Lu", "8n", 0, 0.4044, 0.2496], ["Mn", "4k", 0, 0, 0.2564], ["Mn", "8m", 0.25, 0.25, 0.2479], ["Ge", "4g", 0.2663, 0, 0], ["Ge", "4h", 0.2822, 0, 0.5], ["Ge", "4i", 0, 0.2982, 0], ["Ge", "4j", 0, 0.2893, 0.5], ["Ge", "8n", 0, 0.1397, 0.347]], "relaxed_in": "r²SCAN", "starting_structure": "a calculated one from the Materials Project"}, "values": {"magnetic_order": "antiferromagnetic", "kind_of_order_is_decided_in_this_method": true, "net_moment_μB_per_formula_unit": 0.0, "site_moments_μB": {"Mn1": [3.54, -3.54], "Mn2": [3.39, -3.39], "Ge2": [0.07, -0.07], "Ge4": [0.13, -0.13], "Ge5": [0.03, -0.03]}, "list_of_orders": [{"order": "parallel spins", "energy_meV_per_magnetic_atom": 0}, {"order": "the ground state's order (spins opposed in none of the Mn2–Mn2 pairs at 2.84 Å, none of the Mn1–Mn1 pairs at 3.89 Å, all of the Mn2–Mn2 pairs at 4.03 Å and all of the Mn1–Mn2 pairs at 4.97 Å)", "energy_meV_per_magnetic_atom": 2.1}, {"order": "spins opposed in none of the Mn2–Mn2 pairs at 2.84 Å, none of the Mn1–Mn1 pairs at 3.89 Å, all of the Mn2–Mn2 pairs at 4.03 Å and half of the Mn1–Mn2 pairs at 4.97 Å", "energy_meV_per_magnetic_atom": 6.0}, {"order": "spins opposed in all of the Mn2–Mn2 pairs at 2.84 Å, none of the Mn1–Mn1 pairs at 3.89 Å, all of the Mn2–Mn2 pairs at 4.03 Å and half of the Mn1–Mn2 pairs at 4.97 Å", "energy_meV_per_magnetic_atom": 52}]}, "ground_state": {"method": "r²SCAN", "program": "dft", "energy_above_hull_meV_per_atom": 0}, "notes_on_the_results": {"notes": ["By their coarse meshes of k-points, the list's energies can be several meV off.", "Spins are parallel out to 3.94 Å, and opposed in all of the Mn2–Mn2 pairs at 4.01 Å and in none at 4.08 Å.", "This is the lowest state found from 30 collinear starts. The list's distances and energies, per Mn, are from rougher runs with fewer k-points, on the structure relaxed from parallel spins. With the two compared states relaxed and with the full k-points, this state lies 15.0 meV per Mn below parallel spins. The list leaves out further states, from +7.7 up.", "This order ends lower than in the list, after a relaxation that strains the crystal by up to 1.5% and shifts atoms by up to 0.10 Å."]}}